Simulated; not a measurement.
{"formula": "La4COS2", "space_group": "P2/m", "property": "band gap", "method": {"name": "HSE06, without phonons or spin–orbit coupling", "program": "dft", "known_error": "In our tests HSE06 closed several narrow gaps, of up to 0.3 eV, and an optical one of 0.75 eV. A zero can also be false where the real crystal has a lower symmetry."}, "notes": ["The calculation keeps the crystal's symmetry, so it could miss a gap that needs orbitals or charges to order, or atoms to pair."], "values": {"band_gap_eV": 0.0}, "structure": {"cell": {"a": 6.759, "b": 3.946, "c": 7.046, "beta": 108.63}, "sites": [["La", "2m", 0.2556, 0, 0.7827], ["La", "2n", 0.239, 0.5, 0.2166], ["C", "1a", 0, 0, 0], ["O", "1e", 0.5, 0.5, 0], ["S", "1f", 0, 0.5, 0.5], ["S", "1g", 0.5, 0, 0.5]], "relaxed_in": "r²SCAN", "starting_structure": "a calculated one from the Alexandria database"}, "ground_state": {"method": "r²SCAN", "program": "dft", "energy_above_hull_meV_per_atom": 44, "band_gap_eV": 0.0, "magnetic_order": "none"}, "run_times": {"this_property": ["HSE06 single point with band energies (8 atoms, 80 k-points, bands at 12 k-points): 21 s on 16 vCPUs (AMD EPYC)."]}}